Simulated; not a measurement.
{"formula": "AgBi(SeO4)2", "space_group": "I-4", "property": "relaxed structure and formation energy", "method": {"name": "r²SCAN", "program": "dft", "known_error": "On oxides and halides in our tests, it missed measured formation enthalpies by 0.07 eV per atom and volumes by 1% on average. Its competing phases and elements may have used any of our builds. Put on one zero, their energies agreed within 0.13 meV per atom in nine of ten, but about one magnetic run in fifty ended in another state."}, "notes": ["A learned potential took the relaxation's first steps, and DFT finished it. No distortion of lower symmetry was looked for, except any that an order of spins or orbitals brings, so the crystal may be unstable against one.", "The values with spin–orbit coupling rest on a further run, with no atom moved. All the others leave it out. In our tests on four compounds of Pb, formation energies lay 0.12 eV per atom below measured enthalpies on average without the coupling, and 0.03 below with it.", "The hull is built from a list of measured and predicted phases of these elements, in the same method. Most of those were relaxed by a learned potential and then loosely by DFT, which in a few left the potential's cell as it was.", "In our tests the cohesive energies of 22 transition metals missed by 0.4 eV per atom on average, and a compound carries its elements' errors in proportion.", "Without spin–orbit coupling, which lowers free atoms of Tl, Pb, Bi and Po, the cohesive energy is too high.", "A label such as Se1 counts that element's sites, in the structure's order.", "The formation energy is relative to fcc Ag, rhombohedral Bi, trigonal Se and O₂ molecules.", "Our list of phases has no other structure of this formula, so none was compared.", "r²SCAN puts Cu's and Ag's filled d levels too high, so such a compound's gap is typically 0.8 to 1.5 eV too narrow, and can close.", "With spin–orbit coupling a gap in r²SCAN is usually too narrow, so it needn't be nearer the real one than the gap without."], "caution": "Some of these results are doubtful; see the notes after them.", "structure": {"cell": {"a": 5.12, "c": 11.748}, "sites": [["Ag", "2a", 0, 0, 0], ["Bi", "2c", 0, 0.5, 0.25], ["Se", "2b", 0, 0, 0.5], ["Se", "2d", 0, 0.5, 0.75], ["O", "8g", 0.1276, 0.2372, 0.4216], ["O", "8g", 0.1349, 0.7391, 0.8247]], "relaxed_in": "r²SCAN", "before_relaxation": {"source": "a calculated one, made by putting other elements into a structure from the Materials Project or the Crystallography Open Database and relaxing it with the learned potential PET-OMat", "space_group": "I-4", "cell": {"a": 5.167, "c": 12.032}, "sites": [["Ag", "2a", 0, 0, 0], ["Bi", "2c", 0, 0.5, 0.25], ["Se", "2b", 0, 0, 0.5], ["Se", "2d", 0, 0.5, 0.75], ["O", "8g", 0.1306, 0.2398, 0.4224], ["O", "8g", 0.1366, 0.7417, 0.824]]}}, "values": {"formation_energy_eV_per_atom": -0.796, "energy_above_hull_meV_per_atom": 0, "cohesive_energy_eV_per_atom": 3.54, "band_gap_eV": 2.4, "gap_is_direct": false, "least_direct_gap_eV": 2.64, "density_g_per_cm3": 6.5, "volume_Å3_per_atom": 12.83, "magnetic_order": "none", "formation_energy_with_spin_orbit_eV_per_atom": -0.746, "band_gap_with_spin_orbit_eV": 1.74, "least_direct_gap_with_spin_orbit_eV": 1.76, "dimensions_of_bonding": 3, "is_polar": false, "nearest_neighbours_Å": {"Se–O": 1.66, "Bi–O": 2.46, "Ag–O": 2.51}, "neighbours": {"Ag": "8 O (4 at 2.51 and 4 at 2.55 Å) [AgO₈ triangular dodecahedron]", "Bi": "8 O (4 at 2.46 and 4 at 2.51 Å) [BiO₈ triangular dodecahedron]", "Se1": "4 O at 1.66 Å [SeO₄ tetrahedron]", "Se2": "4 O at 1.66 Å [SeO₄ tetrahedron, angles 106 to 116°]", "O1": "1 Se at 1.66 Å, 1 Ag at 2.51 Å and 1 Bi at 2.51 Å", "O2": "1 Se at 1.66 Å, 1 Bi at 2.46 Å and 1 Ag at 2.55 Å"}, "shortest_distances_of_other_pairs_Å": {"Ag–Bi": 3.9}, "lowest_mixture_of_other_formulas": [{"formula": "Bi2(SeO3)2(SeO4)", "space_group": "C2/c", "share_of_atoms": 0.625, "formation_energy_eV_per_atom": -1.01, "structure_is_from": "the Materials Project"}, {"formula": "Ag2SeO4", "space_group": "Fddd", "share_of_atoms": 0.292, "formation_energy_eV_per_atom": -0.54, "structure_is_from": "the Materials Project"}, {"formula": "O2", "space_group": "C2/m", "share_of_atoms": 0.083, "formation_energy_eV_per_atom": -0.028, "structure_is_from": "the Materials Project"}], "energy_above_that_mixture_meV_per_atom": -5}, "notes_on_the_results": {"notes": ["In a separate calculation of its elastic constants at 0 K, a strain lowered the structure's energy, so it came out mechanically unstable. These values are for it undistorted.", "Through its 8 O, Ag shares edges with 4 Bi, and corners with 8 Se. Through its 8 O, Bi shares edges with 4 Ag, and corners with 8 Se. Through its 4 O, each Se shares corners with 4 Ag and 4 Bi.", "No moments survive from a start with parallel spins.", "The band gap is indirect, from a point near k = (0.07, 0.47, 0.01) to the zone-boundary point k = (0, 0, 1). The least direct gap lies at a point near k = (0.14, 0.54, 0). Here k is in the reciprocal axes of the conventional cell."]}, "run_times": {"relaxation_and_ground_state": ["The learned potential PET-MAD, first guess at the structure, which DFT may not use (12 atoms): 10 s on 4 vCPUs (AMD EPYC).", "r²SCAN single point, 3 runs (12 atoms): from 9 s (36 k-points) to 19 s (256 k-points) on 4 vCPUs (AMD EPYC), summing to 42 s.", "r²SCAN relaxation (12 atoms, 75 k-points, 4 steps): 14 s on 4 vCPUs (AMD EPYC).", "r²SCAN single point with band energies, 2 runs (12 atoms, 75 k-points): 16 s (bands at 36 k-points) and 21 s (bands at 80 k-points) on 4 vCPUs (AMD EPYC).", "r²SCAN+SOC single point with band energies, 2 runs (12 atoms, 36 k-points): 9 s (bands at 12 k-points) and 13 s (with a search for the band edges over many further k-points) on 16 vCPUs (AMD EPYC).", "Together these used 13 vCPU-minutes."]}}